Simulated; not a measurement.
{"formula": "CoPt9In2", "space_group": "P4/mmm", "property": "orbital make-up of the electronic states", "method": {"name": "r²SCAN, with Löwdin's projections of the states", "program": "our DFT code", "known_error": "In our tests on 61 crystals, our DFT code and VASP agreed within 0.05 eV on a centre and 1 point on a share nine times in ten, but another choice of orbitals often changes a share by 10 to 60% of itself, and typically moves a centre by 0.1 eV, or by 0.3 for an early metal's d and 0.7 for a metal's p."}, "notes": ["Our DFT code projects the states on free atoms' orbitals, made orthogonal by Löwdin's method, and our own script averages over energy, so counts and shares are approximate.", "A shell's centre is the mean energy of the middle 80% of its filled states, over all its element's atoms, and its marks are the means around their 10% and 90% points. Its count includes its share of the bonds, so a formally empty shell has one too.", "Energies are from the Fermi level, and states are counted down to −12 eV, or −17 for In 5s and In 5p. A shell may have gaps between its marks, so its centre is a mean and needn't be a level. Weight in a distant band can pull a mark far out, and the centre too.", "Densities of states are of both spins, and are converged to about 5%, except beside narrow peaks and in dips. Those at the Fermi level are averaged over about 0.1 eV, so beside a steep edge they take in its tail.", "The rest of the states lies in shells that aren't named, such as most elements' outer s, or in no orbital, as between the atoms. Most metals' empty p shells aren't projected on, so their neighbours' counts and shares take in part of that weight.", "These states are calculated without spin–orbit coupling, which would split In 5p and Pt 5d.", "The remaining notes are on the crystal's structure and ground state.", "r²SCAN puts the magnetic metals Cr, Fe and Co too low in energy beside many of their compounds, so one that has been made can seem unstable, most of all where that element is among its competing phases.", "r²SCAN can give a metal moments that are too large, or that the real one lacks, and can choose the wrong order."], "values": {"filled_shells": {"Co 3d": {"electrons_per_atom": 7.5, "centre_eV": -2.88, "lower_mark_eV": -5.2, "upper_mark_eV": -0.7}, "Pt 5d": {"electrons_per_atom": 9.0, "centre_eV": -3.29, "lower_mark_eV": -5.7, "upper_mark_eV": -1.0}, "In 5s": {"electrons_per_atom": 1.2, "centre_eV": -6.48, "lower_mark_eV": -9.3, "upper_mark_eV": -0.6}, "In 5p": {"electrons_per_atom": 2.1, "centre_eV": -4.78, "lower_mark_eV": -7.7, "upper_mark_eV": -1.6}}, "states_at_the_fermi_level_per_eV_per_atom": 0.75, "mean_states_per_eV_per_atom_in_ranges_from_the_fermi_level": {"−1.5 to 0 eV": 1.0, "−0.3 to 0 eV": 0.86, "0 to 0.3 eV": 0.64, "0 to 1.5 eV": 0.43}, "shares_at_the_fermi_level_percent": {"Pt 5d": 82, "Co 3d": 6, "In 5s": 2, "In 5p": 2, "the rest": 8}, "states_at_the_fermi_level_per_eV_per_atom_of_its_element": {"Co 3d": 0.54, "Pt 5d": 0.82, "In 5s": 0.11, "In 5p": 0.085}}, "structure": {"cell": {"a": 3.964, "c": 11.932}, "sites": [["Co", "1a", 0, 0, 0], ["Pt", "1c", 0.5, 0.5, 0], ["Pt", "2e", 0, 0.5, 0.5], ["Pt", "2h", 0.5, 0.5, 0.329], ["Pt", "4i", 0, 0.5, 0.1564], ["In", "2g", 0, 0, 0.3293]], "relaxed_in": "r²SCAN", "starting_structure": "a calculated one from the Alexandria database"}, "ground_state": {"method": "r²SCAN", "program": "our DFT code", "energy_above_hull_meV_per_atom": 9, "magnetic_order": "ferromagnetic"}, "notes_on_the_results": {"notes": ["Within 1.5 eV of the Fermi level the density of states, per eV and atom and averaged over about 0.1 eV, is highest (1.57) at the lower end of that range. Within 1.5 eV of the Fermi level it is lowest (0.16) at +1.35 eV."]}, "run_times": {"this_property": ["Our DFT code, r²SCAN single point with density of states (12 atoms, 243 k-points, 1,734-point k-mesh for the density of states, spin-polarised): 46 s on 16 vCPUs (AMD EPYC)."]}}